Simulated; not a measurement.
{"formula": "MnFe2CoP2", "space_group": "Pmc2_1", "property": "orbital make-up of the electronic states", "method": {"name": "r²SCAN, with Löwdin's projections of the states", "program": "our DFT code", "known_error": "In our tests on 61 crystals, our DFT code and VASP agreed within 0.05 eV on a centre and 1 point on a share nine times in ten, but another choice of orbitals often changes a share by 10 to 60% of itself, and typically moves a centre by 0.1 eV, or by 0.3 for an early metal's d and 0.7 for a metal's p."}, "notes": ["Our DFT code projects the states on free atoms' orbitals, made orthogonal by Löwdin's method, and our own script averages over energy, so counts and shares are approximate.", "A shell's centre is the mean energy of the middle 80% of its filled states, over all its element's atoms, and its marks are the means around their 10% and 90% points. Its count includes its share of the bonds, so a formally empty shell has one too.", "Energies are from the Fermi level, and states are counted down to −12 eV, or −17 for P 3p. A shell may have gaps between its marks, so its centre is a mean and needn't be a level. Weight in a distant band can pull a mark far out, and the centre too.", "Densities of states are of both spins, and are converged to about 5%, except beside narrow peaks and in dips. Those at the Fermi level are averaged over about 0.1 eV, so beside a steep edge they take in its tail.", "The rest of the states lies in shells that aren't named, such as most elements' outer s, or in no orbital, as between the atoms. Most metals' empty p shells aren't projected on, so their neighbours' counts and shares take in part of that weight.", "The remaining notes are on the crystal's structure and ground state.", "r²SCAN can give a metal moments that are too large, or that the real one lacks, and can choose the wrong order."], "structure": {"cell": {"a": 3.437, "b": 6.572, "c": 5.936}, "sites": [["Mn", "2a", 0, 0.0848, 0], ["Fe", "2b", 0.5, 0.1872, 0.3345], ["Fe", "2b", 0.5, 0.4168, 0.9493], ["Co", "2a", 0, 0.3179, 0.6212], ["P", "2a", 0, 0.3758, 0.2509], ["P", "2b", 0.5, 0.1235, 0.7038]], "relaxed_in": "r²SCAN", "starting_structure": "a calculated one, made by putting other elements into a structure from the Materials Project or the Crystallography Open Database and relaxing it with the learned potential PET-OMat"}, "values": {"filled_shells": {"Mn 3d": {"electrons_per_atom": 5.7, "centre_eV": -2.82, "lower_mark_eV": -5.3, "upper_mark_eV": -1.0}, "Fe 3d": {"electrons_per_atom": 6.9, "centre_eV": -2.45, "lower_mark_eV": -5.2, "upper_mark_eV": -0.6}, "Co 3d": {"electrons_per_atom": 8.0, "centre_eV": -2.38, "lower_mark_eV": -5.1, "upper_mark_eV": -0.8}, "P 3p": {"electrons_per_atom": 3.8, "centre_eV": -5.68, "lower_mark_eV": -7.6, "upper_mark_eV": -2.8}}, "states_at_the_fermi_level_per_eV_per_atom": 0.17, "mean_states_per_eV_per_atom_in_ranges_from_the_fermi_level": {"−1.5 to 0 eV": 0.98, "−0.3 to 0 eV": 0.32, "0 to 0.3 eV": 0.15, "0 to 1.5 eV": 0.64}, "shares_at_the_fermi_level_percent": {"Fe 3d": 52, "Co 3d": 19, "Mn 3d": 16, "P 3p": 7, "the rest": 7}, "states_at_the_fermi_level_per_eV_per_atom_of_its_element": {"Mn 3d": 0.16, "Fe 3d": 0.26, "Co 3d": 0.19, "P 3p": 0.035}}, "ground_state": {"method": "r²SCAN", "program": "our DFT code", "energy_above_hull_meV_per_atom": 0, "magnetic_order": "ferromagnetic"}, "notes_on_the_results": {"notes": ["Within 1.5 eV of the Fermi level the density of states, per eV and atom and averaged over about 0.1 eV, is highest (1.49) at −1.35 eV. Within 1.5 eV of the Fermi level it is lowest (0.14) at +0.15 eV."]}, "run_times": {"this_property": ["Our DFT code, r²SCAN single point with density of states (12 atoms, 360 k-points, 2,090-point k-mesh for the density of states, spin-polarised): 2.1 min on 16 vCPUs (AMD EPYC)."]}}